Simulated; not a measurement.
{"formula": "FeVO4", "space_group": "I-4", "property": "electric field gradients and quadrupole couplings", "method": {"name": "r²SCAN+U (U = 2.5 eV on Fe and 1 eV on V)", "program": "dft", "known_error": "In our tests on 74 crystals, none a known magnet or with a U, 83 quadrupole couplings lay typically 10% from the measured ones, but small ones can be far off, and in four salts with nearly degenerate d orbitals Fe's Mössbauer splittings were mostly 1.6 to 3 times too large."}, "notes": ["The gradients are for atoms at rest. Vzz is the tensor's principal value of largest size. A coupling is the size of eQVzz/h, for the isotope's tabulated quadrupole moment Q (Stone, IAEA, INDC(NDS)-0833, 2021).", "The gradients are those of the magnetic state, whose order, uneven filling of the orbitals or slight distortion can give a site a gradient or an asymmetry that the structure's symmetry forbids. Where it makes a site's atoms differ, the largest is given. An NQR line leaves out the hyperfine field of that order, which would split it.", "The remaining notes are on the crystal's structure and ground state.", "In our tests on oxides, the gap in r²SCAN with a U missed measured ones by 0.5 eV on average, and was about as often too wide as too narrow.", "r²SCAN+U can choose the wrong magnetic order, or give one to a crystal that really has none."], "caution": "The crystal's structure or ground state is in some doubt; see the notes after the results.", "values": {"sites": {"Fe": {"Vzz_1e21_V_per_m2": -0.013, "asymmetry": 0.0}, "V": {"Vzz_1e21_V_per_m2": -0.162, "asymmetry": 0.0, "Vzz_axis": "along c", "isotope": "51V", "quadrupole_coupling_size_MHz": 0.204, "highest_NQR_line_MHz": 0.044}, "O": {"Vzz_1e21_V_per_m2": 4.35, "asymmetry": 0.15, "isotope": "17O", "quadrupole_coupling_size_MHz": 2.69, "highest_NQR_line_MHz": 0.804}}}, "structure": {"cell": {"a": 5.646, "c": 8.186}, "sites": [["Fe", "2a", 0, 0, 0], ["V", "2c", 0, 0.5, 0.25], ["O", "8g", 0.0645, 0.2615, 0.1302]], "relaxed_in": "r²SCAN+U (U = 2.5 eV on Fe and 1 eV on V)", "starting_structure": "a calculated one from the Alexandria database"}, "ground_state": {"method": "r²SCAN+U", "program": "dft", "energy_above_hull_meV_per_atom": 60, "magnetic_order": "antiferromagnetic"}, "notes_on_the_results": {"notes": ["By Löwdin's projections, V's d orbitals hold 3.20 electrons, and dxy + dx²−y² − (dxz + dyz)/2 − dz² is −0.01, with z along the axis of Vzz. These counts move charge from anions to cations, so they compare only between sites with like neighbours, and to about 0.03 electron. A positive imbalance makes Vzz more positive, but uneven p orbitals, which aren't counted, often outweigh it.", "The remaining notes are on the crystal's structure and ground state.", "Another structure of this formula, a measured one (COD 1525160) in space group P-1, lies 60 meV per atom below the crystal."]}, "run_times": {"this_property": ["r²SCAN+U single point with electric field gradients (12 atoms, 150 k-points, spin-polarised): 80 s on 4 vCPUs (Intel Xeon).", "r²SCAN+U single point (12 atoms, 150 k-points, spin-polarised): 82 s on 4 vCPUs (Intel Xeon).", "Together these used 11 vCPU-minutes."]}}